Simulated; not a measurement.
{"formula": "NbFeRu2", "space_group": "Fm-3m", "property": "Bader charges", "method": {"name": "r²SCAN, with Bader's analysis of the density", "program": "our DFT code", "known_error": "In our tests on over 100 crystals, our DFT code's and VASP's mean charges of an element differed by 0.01 e in the median, and by about 0.3 e at most, in perchlorates, where our DFT code's match a calculation with all the electrons."}, "notes": ["A Bader charge is not an oxidation state: in a salt it's usually smaller, and in an alloy it also counts how the atoms share the space.", "Our own script averages the atoms' charges, and gives any maximum of the density on a bond between two like atoms of a non-metal or metalloid to those atoms.", "Electrons between the atoms, as in an electride, count as an atom's unless the density has a maximum there.", "The remaining notes are on the crystal's structure and ground state.", "r²SCAN can give a metal moments that are too large, or that the real one lacks, and can choose the wrong order."], "caution": "The crystal's structure or ground state is in some doubt; see the notes after the results.", "values": {"mean_charges_e": {"Nb": 1.29, "Fe": 0.49, "Ru": -0.89}, "mean_basin_volumes_Å3": {"Nb": 12.4, "Fe": 11.0, "Ru": 17.4}}, "structure": {"cell": {"a": 6.153}, "sites": [["Nb", "4a", 0, 0, 0], ["Fe", "4b", 0.5, 0.5, 0.5], ["Ru", "8c", 0.25, 0.25, 0.25]], "relaxed_in": "r²SCAN", "starting_structure": "a calculated one from the Alexandria database"}, "ground_state": {"method": "r²SCAN", "program": "our DFT code", "energy_above_hull_meV_per_atom": 0, "magnetic_order": "ferromagnetic"}, "notes_on_the_results": {"notes": ["The remaining notes are on the crystal's structure and ground state.", "The ground state leaves out spin–orbit coupling, which is strong on Ru, and can change or remove the moments, and with them the order and any gap."]}, "run_times": {"this_property": ["Our DFT code, r²SCAN single point with Bader charges (4 atoms, 15×15×15 k-mesh, spin-polarised): 48 s on 4 vCPUs (Intel Xeon)."]}}